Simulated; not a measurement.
{"what": "The least recoil energy that knocks OH off a surface, as in sputtering and in the ion step of plasma atomic layer etching", "surface": "a rearranged form of amorphous Al₂O₃ with OH", "kick": "It's given to the group OH, led by its O, along the outward normal. All its atoms get the same velocity, whereas a real collision usually hits one. Of a recoil of the O alone, only 94% would be the motion of the group as a whole, so its threshold could be quite different.", "series": "Other records change the material, its ending, the modifier, its coverage, the kicked atoms or the angle.", "method": "Born–Oppenheimer molecular dynamics in plane-wave PAW DFT, with r²SCAN in VASP, a cutoff of 400 eV and no dipole correction. It has Γ alone, Gaussian smearing of 0.08 eV, whose free energy it follows, and the PAW files Al, H and O.", "search": "The kicked atoms are given one common velocity, and the rest start still, at 0 K. Velocity Verlet moves them on VASP's forces, with no thermostat and a time step that keeps each move under about 0.1 Å. As bonds stretch, the electrons are solved again from spin-polarised starts, and a lower state is taken. A trial near the threshold then goes back to about where that state became the lower. The energy that it still gains is added to the outward motion of the kicked atoms and their ligands. A trial ends once the leading atom has turned back, or has come clear, with whatever it carries, by 2.5 Å more than the covalent radii's sum and at least 4 Å, or by 0.8 Å less once it's over the whole slab and pulled by under 0.2 eV/Å. One that does neither in 1.6 ps or 700 steps, or that nears the slab's next image, counts as not leaving. One that is clear counts as leaving if it has energy to spare. That is its kinetic energy along the normal, less the binding that remains and the numerical drift of the total energy, of which a hot molecule, or one with atoms that weren't kicked, is charged only its rise's share. The binding comes from the slab and the fragment calculated apart, each neutral and as it stands. Kicks are tried until one that takes it off and one that doesn't lie within 6%. That assumes that a stronger kick never does less, which can fail where the atom runs into others or can take them with it. Where that seemed likely, a weaker kick was tried too.", "limits": "This is one site and one direction, and counts only the first flight. What leaves is taken to be neutral, and the electrons stay in their lowest state that was found. Their total spin is free to change, which a real flight may be too quick for, and would then cost more. There are no vibrations, which would spread the threshold, and no spin–orbit coupling, which would lower it for a heavy open-shell atom. It isn't the ion energy at which sputtering begins, since an ion passes on only part of its energy, and that has to be turned outwards.", "check_against_measurements": "Three thresholds in r²SCAN were checked against electron-beam damage. A threshold's largest part is the energy to free an atom, which was checked by 24 elements' cohesive energies, without zero-point or spin–orbit terms. In r²SCAN those are a mean of 0.36 eV (6%) off, and the differences between elements 0.51 eV (25%), of which 94% have the right sign. The three thresholds meet the marks that were set beforehand, and those differences miss theirs, of 20%. Neither check has a surface of this sort, so it's unchecked.", "slab": "Al₃₆H₁₄O₆₁, over 111 Å². The slab was cut from a glass that the learned potential PET-MAD-S 1.6 quenched from the melt, and that r²SCAN+rVV10 relaxed to zero stress. Its lower part is held, and carries three split water molecules. That potential placed the water, and annealed the slab, and r²SCAN+rVV10 then chose among several forms. This is one patch of 1.1 nm² of one glass, whose sites differ from each other and from other patches'. All that, and any count in its name, describes the surface as it was first made. A further search with nothing added, on learned potentials and then in DFT, found a rearranged form, which is the start here. Its energy against the first, in eV a cell, is -0.96 in r²SCAN+rVV10, -0.97 in RPBE and -1.06 in rev-vdW-DF2. Back bonds broken: 7 Al–O. New ones: 8 Al–O. It has 2 fewer OH and 1 more H₂O. Some H has gone into the slab, down to 3.7 Å under its top cation. A real surface needn't have this form. Its lattice is r²SCAN+rVV10's, from our DFT code. Its free atoms were relaxed in r²SCAN in VASP, to a largest force of 0.04 eV/Å.", "threshold_in_r²SCAN": {"eV": 7.47, "between_eV": [7.195, 7.591], "found": "where the spare energy vanishes, by interpolation", "the_O_leaves_just_above_it_as": "OH", "ratio_to_the_frozen_removal_energy": 1.2}, "the_kicked_atoms": {"about": "In r²SCAN, before the kick. Bonds are judged by distance, up to 1.25 times the covalent radii's sum, but none is counted between a compound's cations, and only one for an H on a non-metal. Bader's charges scatter by about 0.1 e between like atoms.", "kicked_mass_Da": 17.0, "depth_of_the_O_under_the_highest_atom_Å": 0.41, "bonds_to_the_rest_Å": {"O–Al": [1.74]}, "bonds_within_the_group_Å": {"O–H": [0.97]}, "Bader_charges_e": {"the_kicked_O": -1.44, "the_whole_group": -0.79, "mean_of_the_atoms_that_hold_it": {"Al": 2.47}}, "the_slab's_gap_on_these_k_points_eV": 4.21}, "frozen_removal_energy": {"about": "The energy to take the kicked atoms far away with every atom frozen, theirs and the slab's, as single points on the r²SCAN structure. The slab and the free atoms are each neutral, and each the lowest that a few starting spins led to. The other methods start from r²SCAN's electronic states, and only rVV10 has long-range dispersion. Nothing relaxes, so it's more than a desorption energy.", "eV": {"r²SCAN": 6.23, "r²SCAN+rVV10": 6.29, "PBEsol": 6.48, "RPBE": 5.76, "HSE06": 6.12}, "the_methods": "agree that it costs energy", "spread_eV": 0.72, "spread_%_of_r²SCAN's": 11.5, "moments_in_r²SCAN_μB": {"free OH": 1, "the slab that is left": 1.0}}, "trials_in_r²SCAN": [{"kick_eV": 7.195, "outcome": "OH comes clear, but would fall back", "after_fs": 121, "steps_calculated": 86, "highest_rise_of_the_group's_centre_Å": 3.57, "kinetic_energy_along_the_normal_eV": 0.04, "binding_that_remains_eV": 0.33, "spare_eV": -0.41, "gained_by_changes_of_spin_state_eV": 0.04, "drift_of_the_total_energy_%_of_the_kick": 1.7}, {"kick_eV": 7.591, "outcome": "OH leaves", "after_fs": 75, "steps_calculated": 56, "highest_rise_of_the_group's_centre_Å": 3.47, "kinetic_energy_along_the_normal_eV": 0.58, "binding_that_remains_eV": 0.3, "spare_eV": 0.18, "gained_by_changes_of_spin_state_eV": 0.02, "drift_of_the_total_energy_%_of_the_kick": 1.3}, {"kick_eV": 9.019, "outcome": "OH leaves", "after_fs": 52, "steps_calculated": 44, "highest_rise_of_the_group's_centre_Å": 3.49, "kinetic_energy_along_the_normal_eV": 2.24, "binding_that_remains_eV": 0.19, "spare_eV": 1.95, "gained_by_changes_of_spin_state_eV": 0.03, "drift_of_the_total_energy_%_of_the_kick": 1.0}], "the_slowest_flight_that_left": {"about": "In r²SCAN, after the kick of 7.591 eV. The rise, the kinetic energy and the pull are along the normal, for the centre of mass of the kicked atoms with any ligands that hung on them, less any that have broken away. Their moment is that within the PAW spheres, which hold only part of it.", "columns": ["fs", "rise_Å", "kinetic_energy_eV", "the_cell's_potential_energy_eV", "pull_back_eV_per_Å", "moment_μB"], "rows": [[5.96, 0.54, 6.32, 1.23, 3.7, 0.0], [12.73, 1.06, 4.38, 2.93, 3.47, 0.0], [20.79, 1.57, 2.78, 4.29, 2.77, 0.0], [29.79, 2.02, 1.77, 5.29, 1.75, 0.37], [43.29, 2.55, 1.07, 5.95, 0.92, 0.54], [58.29, 3.02, 0.74, 6.27, 0.51, 0.6]], "hardest_pull_eV_per_Å": 3.81, "at_a_rise_of_Å": 0.8, "as_OH_comes_clear": {"angle_from_the_normal_deg": 32, "kinetic_energy_of_its_sideways_motion_eV": 0.22, "kinetic_energy_of_its_rotation_and_vibration_eV": 0.01, "kinetic_energy_of_the_slab_eV": 0.4, "largest_move_of_an_atom_of_the_slab_Å": 0.83}}, "tests_of_the_method": {"The frozen removal energy in r²SCAN on a shifted 2×2 mesh": {"eV": 6.24, "difference_eV": 0.01, "difference_%": 0.2}}, "structure": {"about": "In Å, with atoms counted from 0.", "cell": [[10.363, 0.0, 0.0], [-0.074, 10.699, 0.0], [0.0, 0.0, 25.7]], "symbols": ["Al", "Al", "O", "O", "O", "Al", "O", "Al", "O", "O", "O", "Al", "O", "O", "O", "Al", "O", "Al", "Al", "Al", "Al", "O", "O", "O", "O", "Al", "O", "O", "O", "Al", "O", "Al", "O", "Al", "Al", "O", "O", "O", "O", "Al", "O", "O", "Al", "O", "H", "H", "O", "H", "H", "O", "H", "H", "Al", "Al", "O", "O", "O", "O", "O", "Al", "O", "Al", "Al", "O", "O", "Al", "O", "Al", "Al", "Al", "O", "Al", "O", "O", "Al", "O", "O", "Al", "Al", "O", "Al", "O", "Al", "Al", "Al", "Al", "Al", "O", "O", "O", "O", "O", "O", "O", "H", "O", "O", "O", "O", "O", "H", "O", "O", "H", "O", "H", "H", "H", "H", "O", "H"], "positions": [[1.776, 5.05, 4.104], [1.059, 2.227, 4.485], [7.309, 9.059, 3.923], [9.895, 2.857, 3.856], [2.843, 6.349, 4.106], [8.641, 10.293, 4.097], [2.407, 3.369, 4.13], [9.449, 4.684, 4.081], [7.394, 1.112, 4.008], [9.609, 8.793, 4.656], [0.419, 4.942, 5.326], [3.141, 7.388, 5.432], [5.21, 2.731, 4.013], [3.776, 9.044, 5.201], [1.708, 0.529, 4.281], [8.071, 7.672, 4.858], [9.387, 0.712, 5.424], [8.473, 2.212, 4.85], [3.864, 3.176, 5.336], [5.698, 9.097, 4.78], [2.936, 10.63, 5.5], [1.593, 7.613, 6.329], [4.031, 1.361, 5.509], [7.882, 4.029, 4.639], [8.667, 6.339, 3.703], [10.305, 8.272, 6.16], [9.011, 7.104, 6.36], [6.329, 7.542, 5.528], [4.096, 6.629, 6.674], [0.954, 4.024, 6.782], [0.801, 2.328, 6.245], [0.226, 0.58, 6.739], [2.728, 4.054, 6.619], [5.694, 1.061, 4.626], [6.879, 4.149, 6.114], [1.936, 10.629, 6.955], [9.971, 9.604, 7.252], [5.972, 10.427, 5.972], [5.134, 4.168, 6.174], [5.875, 6.843, 7.183], [7.274, 5.504, 7.122], [7.605, 2.534, 6.503], [4.009, 4.947, 7.604], [0.467, 5.129, 2.828], [0.559, 4.656, 2.0], [9.216, 6.821, 3.071], [5.081, 10.394, 3.52], [5.632, 10.403, 2.731], [5.85, 3.325, 3.611], [9.748, 10.666, 2.761], [9.607, 0.713, 2.198], [1.074, 0.032, 3.696], [8.956, 5.981, 7.775], [1.765, 7.215, 8.047], [10.018, 4.48, 7.887], [5.203, 5.759, 8.67], [2.46, 5.697, 8.551], [9.821, 1.3, 8.269], [0.067, 7.073, 8.519], [5.991, 10.047, 7.668], [4.19, 3.154, 8.427], [10.236, 4.344, 9.684], [2.731, 10.361, 8.5], [8.693, 5.621, 9.681], [2.452, 8.637, 8.893], [9.071, 9.98, 8.777], [6.174, 8.338, 8.212], [8.015, 1.761, 8.028], [6.189, 2.71, 10.629], [0.456, 1.641, 9.919], [4.529, 10.519, 8.612], [4.953, 5.639, 10.413], [2.111, 11.677, 9.478], [6.902, 2.497, 9.091], [3.187, 2.659, 9.825], [3.625, 4.252, 10.706], [8.567, 8.462, 9.656], [6.815, 8.319, 9.896], [2.692, 8.326, 10.664], [7.605, 0.015, 8.192], [8.757, 2.816, 12.074], [-0.759, 2.921, 10.558], [2.329, 5.338, 10.291], [4.835, -0.012, 10.434], [7.894, 10.787, 11.351], [9.896, 7.117, 10.277], [7.605, 5.667, 11.143], [1.176, 12.147, 11.724], [11.012, 5.619, 10.701], [3.394, 6.731, 10.854], [3.618, -0.977, 11.173], [7.364, 1.78, 11.715], [8.403, 4.527, 12.443], [8.843, 6.946, 11.828], [1.818, 11.427, 11.833], [1.45, 3.31, 9.576], [9.709, 2.012, 13.292], [4.67, 1.737, 10.699], [6.252, 4.439, 11.035], [6.313, 6.916, 10.824], [5.116, 2.845, 8.391], [9.423, 10.834, 10.392], [0.872, 8.296, 11.032], [0.472, 9.166, 11.207], [6.417, 9.962, 10.638], [10.995, 1.572, 12.516], [9.272, 11.916, 13.703], [8.615, 7.781, 12.269], [9.116, 5.043, 12.85], [8.293, 9.898, 12.799], [7.6, 9.724, 13.444]], "held_atoms": [0, 1, 2, 3, 4, 5, 6, 7, 8, 9, 10, 11, 12, 13, 14, 15, 16, 17, 18, 19, 20, 21, 22, 23, 24, 25, 26, 27, 28, 29, 30, 31, 32, 33, 34, 35, 36, 37, 38, 39, 40, 41, 42, 43, 44, 45, 46, 47, 48, 49, 50, 51], "kicked_atoms": [96, 106], "direction_of_the_kick": [0, 0, 1], "moves_of_over_0.2_Å_by_the_end_of_the_trial_at_7.591_eV": {"Al 80": [0.03, 0.05, 0.29], "O 81": [0.15, -0.02, 0.36], "O 87": [0.17, -0.29, 0.34], "O 91": [0.09, -0.02, 0.19], "O 92": [-0.08, 0.04, 0.23], "H 94": [0.22, -0.25, 0.2], "O 96": [-0.52, 0.81, 3.46], "H 105": [0.59, -0.29, 0.5], "H 106": [-0.34, 0.87, 3.67], "H 108": [-0.07, 0.06, 0.2], "O 109": [0.09, -0.2, -0.11], "H 110": [0.5, 0.06, 0.16]}}, "run_times": ["r²SCAN relaxation in VASP (111 atoms): 593 s on 32 vCPUs (Intel Xeon).", "single point in VASP (r²SCAN), 7 runs (109 to 111 atoms): 88 to 400 s each on 32 vCPUs (AMD EPYC, Intel Xeon).", "single points of a free atom or molecule in VASP, in several spin states (r²SCAN), 4 runs (2 atoms): 48 to 66 s each on 16 vCPUs (AMD EPYC, Intel Xeon).", "a leg of a r²SCAN trajectory in VASP, 4 runs (111 atoms): 869 to 4,584 s each on 32 vCPUs (AMD EPYC, Intel Xeon).", "single points in VASP (r²SCAN, r²SCAN+rVV10, PBEsol, RPBE), 2 runs (109 to 111 atoms): 105 to 163 s each on 32 vCPUs (AMD EPYC, Intel Xeon).", "single points of a free atom or molecule in VASP, in several spin states (r²SCAN, r²SCAN+rVV10, PBEsol, RPBE) (2 atoms): 65 s on 16 vCPUs (AMD EPYC).", "r²SCAN single point in VASP, with Bader's charges by critic2 (111 atoms): 79 s on 32 vCPUs (Intel Xeon).", "single points in VASP (r²SCAN, HSE06), 2 runs (109 to 111 atoms): 393 to 575 s each on 32 vCPUs (AMD EPYC, Intel Xeon).", "single points of a free atom or molecule in VASP, in several spin states (r²SCAN, HSE06) (2 atoms): 72 s on 16 vCPUs (AMD EPYC)."]}